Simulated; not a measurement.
{"formula": "YMgPdCu", "space_group": "F-43m", "property": "relaxed structure and formation energy", "method": {"name": "r²SCAN", "program": "dft", "known_error": "On alloys and other crystals with few anions or none in our tests, it missed measured formation enthalpies by 0.05 eV per atom and volumes by 1.5% on average. Its competing phases and elements may have used any of our builds. Put on one zero, their energies agreed within 0.13 meV per atom in nine of ten, but about one magnetic run in fifty ended in another state."}, "notes": ["A learned potential took the relaxation's first steps, and DFT finished it. No distortion of lower symmetry was looked for, except any that an order of spins or orbitals brings, so the crystal may be unstable against one.", "The hull is built from a list of measured and predicted phases of these elements, in the same method. Most of those were relaxed by a learned potential and then loosely by DFT, which in a few left the potential's cell as it was.", "In our tests the cohesive energies of 22 transition metals missed by 0.4 eV per atom on average, and a compound carries its elements' errors in proportion.", "The states at the Fermi level are averaged over about 0.1 eV.", "The formation energy is relative to hcp Y (ferromagnetic in r²SCAN, unlike the real metal; the moments lower that metal by about 40 meV per Y atom), hcp Mg, fcc Pd (ferromagnetic in r²SCAN, unlike the real metal; the moments lower that metal by about 10 meV per Pd atom) and fcc Cu.", "Our list of phases has no other structure of this formula, so none was compared."], "values": {"formation_energy_eV_per_atom": -0.471, "energy_above_hull_meV_per_atom": 75, "cohesive_energy_eV_per_atom": 3.93, "band_gap_eV": 0.0, "states_at_fermi_level_per_eV_per_atom": 0.62, "unenhanced_sommerfeld_coefficient_mJ_per_K2_per_mol_of_atoms": 1.47, "density_g_per_cm3": 6.31, "volume_Å3_per_atom": 18.63, "magnetic_order": "none", "dimensions_of_bonding": 3, "is_polar": false, "nearest_neighbours_Å": {"Mg–Pd": 2.89, "Y–Cu": 2.89, "Y–Pd": 2.89}, "neighbours": {"Y": "4 Pd at 2.89 Å, 4 Cu at 2.89 Å and 6 Mg at 3.34 Å", "Mg": "4 Pd at 2.89 Å, 4 Cu at 2.89 Å and 6 Y at 3.34 Å", "Pd": "4 Mg at 2.89 Å, 4 Y at 2.89 Å and 6 Cu at 3.34 Å", "Cu": "4 Y at 2.89 Å, 4 Mg at 2.89 Å and 6 Pd at 3.34 Å"}, "lowest_mixture_of_other_formulas": [{"formula": "YMgCu4", "space_group": "F-43m", "share_of_atoms": 0.375, "formation_energy_eV_per_atom": -0.224, "structure_is_from": "the Materials Project"}, {"formula": "YMgPd", "space_group": "P-62m", "share_of_atoms": 0.375, "formation_energy_eV_per_atom": -0.688, "structure_is_from": "the Materials Project"}, {"formula": "MgPd", "space_group": "Pm-3m", "share_of_atoms": 0.125, "formation_energy_eV_per_atom": -0.717, "structure_is_from": "the Materials Project"}, {"formula": "YPd", "space_group": "Cmcm", "share_of_atoms": 0.125, "formation_energy_eV_per_atom": -0.921, "structure_is_from": "the Materials Project"}], "energy_above_that_mixture_meV_per_atom": 75}, "structure": {"cell": {"a": 6.681}, "sites": [["Y", "4a", 0, 0, 0], ["Mg", "4b", 0.5, 0.5, 0.5], ["Pd", "4c", 0.25, 0.25, 0.25], ["Cu", "4d", 0.75, 0.75, 0.75]], "relaxed_in": "r²SCAN", "before_relaxation": {"source": "a calculated one from the Alexandria database", "space_group": "F-43m", "cell": {"a": 6.732}, "sites": [["Y", "4a", 0, 0, 0], ["Mg", "4b", 0.5, 0.5, 0.5], ["Pd", "4c", 0.25, 0.25, 0.25], ["Cu", "4d", 0.75, 0.75, 0.75]]}}, "notes_on_the_results": {"notes": ["No lower state came from starting with parallel or opposed spins."]}, "run_times": {"relaxation_and_ground_state": ["The learned potential PET-MAD, first guess at the structure, which DFT may not use (4 atoms): 14 s on 4 vCPUs (AMD EPYC).", "r²SCAN single point, 8 runs: from 5 s (4 atoms, 432 k-points, spin-polarised, light settings) to 17 s (8 atoms, 216 k-points, spin-polarised, light settings) on 4 vCPUs, summing to 67 s.", "r²SCAN relaxation, 2 runs (4 atoms, 4 steps): 6 s (8×8×8 k-mesh) and 13 s (14×14×14 k-mesh) on 4 vCPUs.", "r²SCAN single point with band energies (4 atoms, 9×9×9 k-mesh, bands at 108 k-points): 10 s on 4 vCPUs (AMD EPYC).", "Together these used 7.3 vCPU-minutes."]}}